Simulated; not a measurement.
{"formula": "BaPd2In5", "space_group": "Immm", "property": "electric field gradients and quadrupole couplings", "method": {"name": "r²SCAN", "program": "our DFT code", "known_error": "In our tests on 74 crystals, 83 quadrupole couplings of various elements lay typically 10% from the measured ones, and within 25% four times in five, though small ones can be far off."}, "notes": ["The gradients are for atoms at rest. Vzz is the tensor's principal value of largest size. A coupling is the size of eQVzz/h, for the isotope's tabulated quadrupole moment Q (Stone, IAEA, INDC(NDS)-0833, 2021). A site's number counts its element's sites in the structure's order.", "Spin–orbit coupling is left out, which can move the gradients at and beside In. In our tests it moved some heavy elements' by next to nothing, and Bi's in Bi₂Se₃ by over half.", "The gradient at Pd is what is left of large parts that cancel. In our repeats of gradients over 0.3 × 10²¹ V/m² that passed our other checks, our DFT code's and VASP's sizes differed by over a quarter at 3 of 36 sites of Pd and 12 of 55 of Pt."], "caution": "Some of these results are doubtful; see the notes after them.", "structure": {"cell": {"a": 4.484, "b": 7.948, "c": 10.982}, "sites": [["Ba", "2a", 0, 0, 0], ["Pd", "4j", 0.5, 0, 0.2626], ["In", "2d", 0.5, 0, 0.5], ["In", "8l", 0, 0.1933, 0.3449]], "relaxed_in": "r²SCAN", "starting_structure": "a calculated one from the Alexandria database"}, "values": {"sites": {"Ba": {"Vzz_1e21_V_per_m2": 8.05, "asymmetry": 0.13, "isotope": "137Ba", "quadrupole_coupling_size_MHz": 46.0, "highest_NQR_line_MHz": 23.0}, "Pd": {"Vzz_1e21_V_per_m2": 0.76, "asymmetry": 0.06, "isotope": "105Pd", "quadrupole_coupling_size_MHz": 12.1, "highest_NQR_line_MHz": 3.62}, "In1": {"Vzz_1e21_V_per_m2": -19.5, "asymmetry": 0.09, "Vzz_axis": "along c (towards a neighbouring Pd)", "isotope": "115In", "quadrupole_coupling_size_MHz": 365, "highest_NQR_line_MHz": 60.7}, "In2": {"Vzz_1e21_V_per_m2": -8.92, "asymmetry": 0.66, "Vzz_axis": "along b", "isotope": "115In", "quadrupole_coupling_size_MHz": 167, "highest_NQR_line_MHz": 26.7}}}, "ground_state": {"method": "r²SCAN", "program": "our DFT code", "energy_above_hull_meV_per_atom": 0, "magnetic_order": "none"}, "notes_on_the_results": {"notes": ["By Löwdin's projections, In1's p orbital along the axis of Vzz holds 0.77 electrons, and the two across it 0.60 each on average; In2's p orbital along the axis of Vzz holds 0.74 electrons, and the two across it 0.65 each on average. These counts move charge from anions to cations, so they compare only between sites with like neighbours, and to about 0.03 electron. In our tests an imbalance of under 0.2 electron followed the gradient poorly.", "At Ba and Pd, a coarser mesh of k-points may change the gradient by up to a quarter, or by 0.04 × 10²¹ V/m² where it is small."]}, "run_times": {"this_property": ["Our DFT code, r²SCAN single point with electric field gradients, 2 runs (8 atoms): 10 s (1,080 k-points) and 20 s (2,160 k-points) on 16 vCPUs (AMD EPYC).", "Our DFT code, r²SCAN single point (8 atoms, 540 k-points): 40 s on 4 vCPUs (AMD EPYC).", "Together these used 11 vCPU-minutes."]}}